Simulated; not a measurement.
{"formula": "CaIr3Si7", "space_group": "R-3c", "property": "dilute substitutional solute", "of": {"solute": "Ag"}, "method": {"name": "r²SCAN supercell, relaxed in a fixed cell and corrected for its strain", "program": "dft", "known_error": "In pure non-magnetic metals, plain r²SCAN missed 22 measured heats of solution by 0.13 eV on average and up to 0.5, 32 changes of volume by 0.6 Å³ and up to 3.8, with transition metals' the worst, and 18 bindings with a vacancy by 0.07 eV and up to 0.2, and all three heats at saturation were 0.3 to 0.7 eV too high; no compound was checked."}, "notes": ["One atom of Ag took the place of one of Ir or Ca or Si in a supercell of 88 atoms that repeats every 11.0 Å, and the atoms were relaxed in the fixed cell. Each of four unlike sites was calculated.", "An element's sites are numbered in the order in which the structure lists them.", "The values leave out spin–orbit coupling."], "values": {"replaces": "Ir", "heat_of_solution_from_its_element_eV": 0.86, "chemical_potential_of_the_replaced_atom_for_that_heat_from_its_element_eV": -2.0, "heat_of_solution_at_saturation_eV": 0.94, "change_of_volume_Å3_per_solute_atom": 6.1}, "structure": {"cell": {"a": 7.601, "c": 20.002}, "sites": [["Ca", "6b", 0, 0, 0], ["Ir", "18e", 0.3206, 0, 0.25], ["Si", "6a", 0, 0, 0.25], ["Si", "36f", 0.0129, 0.2016, 0.1372]], "relaxed_in": "r²SCAN", "starting_structure": "a calculated one from the Materials Project"}, "ground_state": {"method": "r²SCAN", "program": "dft", "energy_above_hull_meV_per_atom": 0, "magnetic_order": "none"}, "notes_on_the_results": {"notes": ["Its heat of solution on Ir is 0.86 eV, counted from fcc Ag (space group Fm-3m). That is for the growth of the host that favours the solute most, with a chemical potential, counted from the element at 0 K, of −2.00 eV for Ir, in equilibrium with elemental Si and solid CaIrSi₃ from the Materials Project. The heat would be 1.49 eV on Ca, 2.12 eV on Si2 and 2.77 eV on Si1, in the growth that favours each. So those differences needn't be site preferences. The Ag prefers the site of Ir to that of Ca by 1.30 eV where the host is grown poorest in Ir, the site of Ir to that of Ca by 0.40 eV where it is poorest in Ca, and the site of Ir to that of Ca by 0.45 eV where it is poorest in Si. At saturation the heat on Ir is 0.94 eV, with chemical potentials, counted from the elements at 0 K, of 0.00 eV for Ag and −1.93 eV for Ir, in equilibrium with elemental Ag, elemental Si and solid Ca₂AgSi₃ from the Materials Project. The higher the heat at saturation, the less dissolves.", "With the Ag on Ir, relaxing moves the nearest atoms: 7 Si by 0.11 Å outwards on average. The Ag ends 0.05 Å off the site, and as nearest neighbours has 7 Si at 2.50 to 2.67 Å. By the cell's stress and the host's bulk modulus, each atom of Ag would swell the crystal by 6.1 Å³, or 40% of a mean atom's volume. For the fixed cell's strain, 0.01 eV has been taken off its energy there. The Ag has next to no moment.", "On Ca the Ag would change the volume by −3.9 Å³, and has 6 Ir at 3.01 Å and 12 Si at 3.12 to 3.24 Å. On Si2 it would change the volume by +6.4 Å³, and has 5 Si at 2.55 to 2.99 Å and 3 Ir at 2.63 to 2.70 Å. On Si1 it would change the volume by +7.8 Å³, and has 3 Ir at 2.66 Å and 6 Si at 2.67 Å.", "No site between the atoms was calculated. Each cell was relaxed again after the Ag had been pushed 0.3 Å off its place, so that no symmetry could hold it. That gained no more than 0.02 eV. A lower form may still have been missed. Zero-point motion and the entropy of vibrations are left out."]}, "run_times": {"this_property": ["Choice of a supercell: 3 s on 16 vCPUs (AMD EPYC).", "r²SCAN single point, 11 runs: from 10 s (22 atoms, 432 k-points) to 7.3 min (88 atoms, 108 k-points) on 16 vCPUs (AMD EPYC), summing to 23 min.", "r²SCAN relaxation in a fixed cell, 12 runs (88 atoms, 3×3×3 k-mesh): from 32 s (4 steps) to 3.1 min (6 steps) on 16 vCPUs (AMD EPYC), summing to 22 min.", "Together these used 12 vCPU-hours.", "Its runs, timed or not, include those on the perfect crystal, but not any shared ones behind its elements' energies and its competing phases."]}}